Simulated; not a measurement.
{"formula": "CoNi2Pt", "space_group": "I4/mmm", "property": "relaxed structure and formation energy", "method": {"name": "r²SCAN", "program": "dft", "known_error": "On magnetic metals in our tests, it missed measured formation enthalpies by 0.08 eV per atom and volumes by 2% on average. Its competing phases and elements may have used any of our builds. Put on one zero, their energies agreed within 0.13 meV per atom in nine of ten, but about one magnetic run in fifty ended in another state."}, "notes": ["A learned potential took the relaxation's first steps, and DFT finished it. No distortion of lower symmetry was looked for, except any that an order of spins or orbitals brings, so the crystal may be unstable against one.", "The values with spin–orbit coupling rest on a further run, with no atom moved and the spins started along c. All the others leave it out.", "The hull is built from a list of measured and predicted phases of these elements, in the same method. Most of those were relaxed by a learned potential and then loosely by DFT, which in a few left the potential's cell as it was.", "In our tests the cohesive energies of 22 transition metals missed by 0.4 eV per atom on average, and a compound carries its elements' errors in proportion.", "The states at the Fermi level are averaged over about 0.1 eV.", "The formation energy is relative to ferromagnetic fcc Co (lower in r²SCAN than its usual form), ferromagnetic fcc Ni and fcc Pt.", "r²SCAN puts the magnetic metals Cr, Fe and Co too low in energy beside many of their compounds, so one that has been made can seem unstable, most of all where that element is among its competing phases. In our tests, the formation energies of CoSb, Co₂P, Zr₂Co, HfCo₂, FeGe, FeSi and Cr₃Si lay about 0.1 to 0.2 eV per atom above measured ones, but those of Pt's alloys with Cr or Fe (CrPt₃, FePt, FePt₃ and Fe₃Pt) lay about as far below.", "r²SCAN can give a metal moments that are too large, or that the real one lacks, and can choose the wrong order."], "caution": "Some of these results are doubtful; see the notes after them.", "values": {"formation_energy_eV_per_atom": -0.069, "energy_above_hull_meV_per_atom": 34, "cohesive_energy_eV_per_atom": 5.0, "band_gap_eV": 0.0, "states_at_fermi_level_per_eV_per_atom": 1.05, "unenhanced_sommerfeld_coefficient_mJ_per_K2_per_mol_of_atoms": 2.47, "density_g_per_cm3": 12.91, "volume_Å3_per_atom": 11.94, "magnetic_order": "ferromagnetic", "kind_of_order_is_decided_in_this_method": true, "net_moment_μB_per_formula_unit": 3.9, "formation_energy_with_spin_orbit_eV_per_atom": -0.068, "band_gap_with_spin_orbit_eV": 0.0, "states_at_fermi_level_with_spin_orbit_per_eV_per_atom": 1.0, "dimensions_of_bonding": 3, "is_polar": false, "nearest_neighbours_Å": {"Co–Pt": 2.56, "Ni–Ni": 2.56}, "neighbours": {"Co": "4 Pt at 2.56 Å and 8 Ni at 2.57 Å [cuboctahedron]", "Ni": "4 Ni at 2.56 Å, 4 Co at 2.57 Å and 4 Pt at 2.57 Å [cuboctahedron]", "Pt": "4 Co at 2.56 Å and 8 Ni at 2.57 Å [cuboctahedron]"}, "shortest_distances_of_other_pairs_Å": {"Co–Co": 3.62, "Pt–Pt": 3.62}, "lowest_mixture_of_other_formulas": [{"formula": "Ni3Pt", "space_group": "Pm-3m", "share_of_atoms": 0.5, "formation_energy_eV_per_atom": -0.09, "structure_is_from": "the Materials Project"}, {"formula": "Co2NiPt", "space_group": "Cmcm", "share_of_atoms": 0.5, "formation_energy_eV_per_atom": -0.117, "structure_is_from": "our own calculations"}], "energy_above_that_mixture_meV_per_atom": 34}, "structure": {"cell": {"a": 3.62, "c": 7.29}, "sites": [["Co", "2a", 0, 0, 0], ["Ni", "4d", 0, 0.5, 0.25], ["Pt", "2b", 0, 0, 0.5]], "relaxed_in": "r²SCAN", "before_relaxation": {"source": "a calculated one from the Alexandria database", "space_group": "I4/mmm", "cell": {"a": 3.664, "c": 7.311}, "sites": [["Co", "2a", 0, 0, 0], ["Ni", "4d", 0, 0.5, 0.25], ["Pt", "2b", 0, 0, 0.5]]}}, "notes_on_the_results": {"notes": ["Another structure of this formula, one from Alexandria in space group I-4m2, lies 16 meV per atom below the crystal. That structure has a formation energy of −0.085 eV per atom and 12.0 Å³ per atom, and is listed with 4 atoms in its primitive cell. On its own mesh of k-points, that structure's gap is zero in r²SCAN."]}, "run_times": {"relaxation_and_ground_state": ["The learned potential PET-OMat, first guess at the structure, which DFT may not use (4 atoms): 9 s on 4 vCPUs (AMD EPYC).", "r²SCAN single point, 11 runs: from 9 s (4 atoms, 200 k-points, spin-polarised) to 23 s (8 atoms, 400 k-points, spin-polarised, light settings) on 4 vCPUs (Intel Xeon), summing to 2.9 min.", "r²SCAN single point, 5 runs (spin-polarised): from 12 s (8 atoms, 432 k-points, light settings) to 22 s (8 atoms, 500 k-points, light settings) on 16 vCPUs, summing to 81 s.", "r²SCAN relaxation (4 atoms, 800 k-points, spin-polarised, 5 steps): 21 s on 4 vCPUs (Intel Xeon).", "r²SCAN relaxation, 2 runs (spin-polarised): 12 s (8 atoms, 400 k-points, 6 steps) and 20 s (4 atoms, 4,500 k-points, 5 steps) on 16 vCPUs.", "r²SCAN single point (8 atoms, 432 k-points, spin-polarised, light settings): 2.2 min on 4 vCPUs (Intel Xeon).", "r²SCAN single point with band energies (4 atoms, 4,500 k-points, bands at 392 k-points, spin-polarised): 7 s on 16 vCPUs (AMD EPYC).", "r²SCAN single point with density of states (4 atoms, 3,456 k-points, spin-polarised): 22 s on 16 vCPUs (Intel Xeon).", "r²SCAN+SOC single point with density of states (4 atoms, 3,456 k-points): 52 s on 16 vCPUs (Intel Xeon).", "Together these used 74 vCPU-minutes."]}}